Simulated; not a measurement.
{"title": "Ta dissolved in TiB₂", "series": ["Guests in TiB₂, between the sites", "Guests in TiB₂, on the Ti site", "Ta in conducting borides, oxides and phosphides, between the sites", "Ta in conducting borides, oxides and phosphides, on a metal's site"], "method": "Plane-wave PAW DFT in our DFT code, in a neutral periodic cell of the ideal crystal, of fixed size, at 0 K, with no zero-point energy or spin–orbit coupling. The learned potentials PET-MAD-S 1.6 and PET-OMat-S 1.0 proposed starting structures, and give none of the values. r²SCAN relaxed them with quicker settings: a 2×2×2 k-mesh, a smearing of 0.2 eV, coarser grids, larger cores for a host's late metals, and plane waves that fade out around 390 eV. r²SCAN's energies are single points at those structures, on a 6×6×5 mesh (interpolated from a coarser one) with that cutoff at 390 eV and a search for lower electronic and magnetic states, and are extrapolated from a smearing of 0.1 eV to none. PBEsol, RPBE and optB86b-vdW gave single points on the coarse mesh, with spin only where r²SCAN has moments and with those structures stretched to each one's own lattice, and take r²SCAN's correction for the mesh. Tantalum has 13 valence electrons.", "definitions": "A solution energy is that of putting one guest atom in the crystal, and is positive where that costs energy. The guest comes from body-centred cubic Ta. A removed host atom goes to a reservoir at either of two limits. Each is where the host meets that pure element (hexagonal close-packed Ti; α-rhombohedral B) or, if that comes first, where the other element's vacancies cost nothing. Each method has its own limits, which are named as in r²SCAN. These are outer bounds, which ignore antisites, the host's other compounds and any that the guest would form. A relaxation volume is by how much the defect would swell the crystal at a fixed shape (which the bulk modulus also assumes), from the cell's pressure. The strain energy is roughly what that swelling would take off the solution energy, and hasn't been taken off. A route's highest saddle includes the making of any vacancy, and so is its activation energy in equilibrium, along its easiest direction. Routes and sites that aren't listed aren't compared, and may be lower.", "known_errors": "These solution energies haven't been checked against measurements. Interstitials' barriers in compounds haven't been checked against measurements. In compounds, activation energies were on average 51% off the measured ones, and 9 of 10 were too high. That misses our mark for the values. In tests, a final mesh 1.6 times as dense moved 9 solution energies by 0.03 eV on average (0.9% of their size, and 0.06 eV at most). Cells of twice the size moved 15 solution energies by 0.05 eV on average (1.4% of their size, and 0.19 eV at most). VASP in our DFT code's place moved 9 solution energies by 0.01 eV on average (0.3% of their size, and 0.03 eV at most).", "doubts": ["Some of these results are doubtful; see the notes after them."], "host": {"name": "TiB₂", "structure": "AlB₂ type", "space_group": "P6/mmm (191)", "r²SCAN lattice constants, Å": [3.025, 3.025, 3.222], "r²SCAN bulk modulus, GPa": 263, "supercell": "192 sites, at least 12.1 Å from their images", "formation energy, eV per atom": {"r²SCAN": -1.12, "PBEsol": -1.13, "RPBE": -1.04, "optB86b-vdW": -1.1}, "r²SCAN mean Bader charges, e": {"Ti": 1.54, "B": -0.77}, "r²SCAN chemical potentials, in eV from the pure elements'": {"Ti-rich": {"Ti": 0.0, "B": -1.68}, "B-rich": {"Ti": -3.36, "B": 0.0}}}, "sites": {"on the Ti site": {"solution energy, eV": {"against pure Ti": {"r²SCAN": 0.82, "PBEsol": 0.75, "RPBE": 0.71, "optB86b-vdW": 0.81}, "Ti-rich": {"r²SCAN": 0.82, "PBEsol": 0.75, "RPBE": 0.71, "optB86b-vdW": 0.81}, "B-rich": {"r²SCAN": -2.55, "PBEsol": -2.64, "RPBE": -2.39, "optB86b-vdW": -2.48}}, "agreement": "r²SCAN, PBEsol, RPBE and optB86b-vdW put its value against pure Ti from 0.71 to 0.82 eV, a spread of 13% of r²SCAN's value.", "in r²SCAN": {"guest's nearest atoms' distances, Å": {"B": [2.4, 2.4, 2.4, 2.4, 2.4, 2.4, 2.4, 2.4, 2.4, 2.4, 2.4, 2.4], "Ti": [3.03, 3.03, 3.03, 3.03, 3.03, 3.03]}, "guest's Bader charge, e": 1.55, "guest's Bader volume, Å³": 11.4, "guest's moment, μB": 0.0, "relaxation volume, Å³": 1.7, "those distances in the perfect crystal, Å": {"B": [2.38, 2.38, 2.38, 2.38, 2.38, 2.38, 2.38, 2.38, 2.38, 2.38, 2.38, 2.38], "Ti": [3.02, 3.02, 3.02, 3.02, 3.02, 3.02]}, "guest's distance from the site, Å": 0.0, "largest move of a host atom, Å": 0.02, "strain energy of the fixed cell, eV": 0.0, "atoms around the guest (x y z from it, Å)": "B 0.00 -1.76 1.63; B 1.52 -0.88 1.63; B -1.52 -0.88 1.63; B 0.00 1.76 1.63; B -1.52 0.88 1.63; B 1.52 0.88 1.63; B 1.52 -0.88 -1.63; B 0.00 -1.76 -1.63; B -1.52 0.88 -1.63; B 1.52 0.88 -1.63; B -1.52 -0.88 -1.63; B 0.00 1.76 -1.63; Ti -1.51 -2.62 0.00; Ti 1.51 -2.62 0.00; Ti 3.03 0.00 0.00; Ti -3.03 0.00 0.00; Ti -1.51 2.62 0.00; Ti 1.51 2.62 0.00; Ti 0.00 0.00 3.22; Ti 0.00 0.00 -3.23"}}, "added, as an interstitial": {"solution energy, eV": {"r²SCAN": 11.67, "PBEsol": 11.33, "RPBE": 11.31, "optB86b-vdW": 11.21}, "agreement": "r²SCAN, PBEsol, RPBE and optB86b-vdW put it from 11.21 to 11.67 eV, a spread of 4% of r²SCAN's value.", "in r²SCAN": {"form": "The guest is on a site of Ti, 0.07 Å from its centre. Empty or shared site: Ti (3.0 Å from the guest). An atom of Ti (3.1 Å from the guest) lies off the sites, 1.79 Å from an atom of Ti. An atom of Ti (3.1 Å from the guest) lies off the sites, 1.79 Å from an atom of Ti.", "guest's nearest atoms' distances, Å": {"B": [2.39, 2.39, 2.41, 2.41, 2.43, 2.43, 2.43, 2.43, 2.43, 2.43, 2.45, 2.45], "Ti": [3.06, 3.06, 3.07, 3.07, 3.09, 3.09, 3.09]}, "guest's Bader charge, e": 1.55, "guest's Bader volume, Å³": 11.6, "guest's moment, μB": 0.0, "relaxation volume, Å³": 22.0, "atoms around the guest (x y z from it, Å)": "B -1.47 -0.88 -1.67; B -1.47 0.88 1.67; B 0.06 -1.76 -1.64; B 0.06 1.76 1.64; B 1.58 -0.87 -1.63; B 1.58 0.88 1.62; B 0.08 -1.78 1.66; B 0.08 1.78 -1.66; B 1.58 -0.88 1.63; B 1.58 0.88 -1.63; B -1.43 -0.93 1.76; B -1.42 0.93 -1.76; Ti 1.58 -2.62 0.00; Ti 1.58 2.62 0.00; Ti -1.39 -2.74 0.00; Ti -1.39 2.74 0.00; Ti -2.96 -0.88 0.13; Ti -2.96 0.89 -0.13; Ti 3.09 0.00 0.00; Ti 0.07 0.00 -3.24; Ti 0.07 0.00 3.24", "strain energy of the fixed cell, eV": 0.24}}}, "compared": {"Ti-rich": {"lowest of these sites": {"r²SCAN": "Ti site", "PBEsol": "Ti site", "RPBE": "Ti site", "optB86b-vdW": "Ti site"}, "each route's highest saddle over the guest on its lowest site, eV": {"as an interstitial": {"r²SCAN": 14.52, "PBEsol": 14.32, "RPBE": 14.05, "optB86b-vdW": 14.0}, "by Ti vacancies": {"r²SCAN": 12.57, "PBEsol": 13.09, "RPBE": 11.99, "optB86b-vdW": 12.48}}, "lowest of these routes": {"r²SCAN": "by Ti vacancies", "PBEsol": "by Ti vacancies", "RPBE": "by Ti vacancies", "optB86b-vdW": "by Ti vacancies"}}, "B-rich": {"lowest of these sites": {"r²SCAN": "Ti site", "PBEsol": "Ti site", "RPBE": "Ti site", "optB86b-vdW": "Ti site"}, "each route's highest saddle over the guest on its lowest site, eV": {"as an interstitial": {"r²SCAN": 17.89, "PBEsol": 17.71, "RPBE": 17.15, "optB86b-vdW": 17.29}, "by Ti vacancies": {"r²SCAN": 9.21, "PBEsol": 9.7, "RPBE": 8.88, "optB86b-vdW": 9.19}}, "lowest of these routes": {"r²SCAN": "by Ti vacancies", "PBEsol": "by Ti vacancies", "RPBE": "by Ti vacancies", "optB86b-vdW": "by Ti vacancies"}}}, "notes_on_the_results": {"doubts": ["The route as an interstitial has doubts, which its own record lists.", "The route by Ti vacancies has doubts, which its own record lists."]}, "run_times": ["r²SCAN relaxation of the perfect supercell, in our DFT code (192 atoms): 76 s on 16 vCPUs (AMD EPYC).", "r²SCAN single points at the full cutoff, on the fine mesh with a search for lower electronic states, and on the coarse mesh, in our DFT code, 2 runs (192 atoms): 732 to 831 s each on 16 vCPUs (AMD EPYC, Intel Xeon).", "single points in PBEsol, RPBE, optB86b-vdW, in our DFT code, 2 runs (192 atoms): 136 to 170 s each on 8 vCPUs (AMD EPYC).", "relaxations of a reference crystal or molecule in each functional, in our DFT code, 8 runs (1 to 36 atoms): 5 to 49 s each on 8 vCPUs (AMD EPYC).", "a search for single sites' forms with the learned potential PET-OMat-S 1.0, which only proposes structures (192 atoms): 94 s on 4 vCPUs (AMD EPYC).", "r²SCAN relaxations of one site, in our DFT code (192 atoms): 198 s on 8 vCPUs (AMD EPYC).", "a search for forms and paths with the learned potential PET-OMat-S 1.0, which only proposes structures, 2 runs (193 atoms): 6,597 to 8,743 s each on 8 vCPUs (AMD EPYC, Intel Xeon).", "a stretch of the search for the lowest path, which is many r²SCAN relaxations and elastic bands, in our DFT code, 6 runs (193 atoms): 2,773 to 9,214 s each on 16 vCPUs (Intel Xeon).", "a stretch of the search for the lowest path, which is many r²SCAN relaxations and elastic bands, in our DFT code, 3 runs (193 atoms): 333 to 2,802 s each on one H100.", "a search for forms and paths with the learned potential PET-MAD-S 1.6, which only proposes structures (193 atoms): 22,847 s on 8 vCPUs (AMD EPYC).", "r²SCAN single points at the full cutoff, on the fine mesh with a search for lower electronic states, and on the coarse mesh, in our DFT code, 5 runs (193 atoms): 33 to 40 s each on one H100.", "single points in PBEsol, RPBE, optB86b-vdW, in our DFT code (193 atoms): 46 s on one H100."]}